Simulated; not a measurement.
{"formula": "KCaPdF6", "space_group": "Imma", "property": "altermagnetism and spin splitting", "method": {"name": "r²SCAN", "program": "dft", "known_error": "Its classing of a given order agreed with a second analysis for all 137 antiferromagnets in our tests, and r²SCAN overstated the largest splitting by 40% in the one metal that we set against photoemission (Yang et al., arXiv:2405.12575)."}, "notes": ["These values belong to the calculated collinear order, which may well not be the real one, and another order would have others.", "The remaining notes are on the crystal's structure and ground state.", "r²SCAN can choose the wrong magnetic order, or give one to a crystal that really has none."], "caution": "Some of these results are doubtful; see the notes after them.", "structure": {"cell": {"a": 7.29, "b": 7.611, "c": 10.13}, "sites": [["K", "4e", 0, 0.25, 0.6488], ["Ca", "4c", 0.25, 0.25, 0.25], ["Pd", "4a", 0, 0, 0], ["F", "4e", 0, 0.25, 0.0975], ["F", "4e", 0, 0.25, 0.3742], ["F", "16j", 0.189, 0.0357, 0.8659]], "relaxed_in": "r²SCAN", "starting_structure": "a calculated one from the Alexandria database"}, "values": {"is_altermagnet": true, "largest_spin_moment_within_a_sphere_μB": 0.6, "wave_type": "d", "mean_splitting_in_the_top_1_eV_of_filled_states_eV": 0.004, "mean_splitting_in_the_bottom_1_eV_of_empty_states_eV": 0.004, "largest_splitting_in_those_filled_states_eV": 0.035, "is_clearly_below_other_sorts_of_order": false, "best_other_order_less_best_altermagnet_meV_per_magnetic_atom": 0.0}, "ground_state": {"method": "r²SCAN", "program": "dft", "energy_above_hull_meV_per_atom": 62, "magnetic_order": "antiferromagnetic"}, "notes_on_the_results": {"notes": ["In the calculated order, spins are opposed in all of the Pd–Pd pairs at 3.81 Å. The real crystal's pattern can be another.", "It is an altermagnet, of d-wave type. No translation or inversion takes one spin's atoms to the other's, but a twofold rotation does. So the two spins' bands are split, with a sign that changes across two surfaces through Γ. Of the orders that were searched, the best that isn't an altermagnet lies within 0.5 meV per Pd of it, which is too close to rank. That compares the best order of each sort on the structure and k-points of the search's rougher runs, and so leaves out what each gains by relaxing. An order that alternates from cell to cell is no altermagnet. For each of the 4 distinct ways to double the cell, the one that is most like this order was also run, with no atom moved from this order's own relaxed structure. The lowest of those, which alternates across the (101) planes, lies within 0.5 meV per Pd of it, which is too close to rank. The energy that is given for the best other order counts the lowest of the doubled cells too.", "The splittings leave out spin–orbit coupling, and are between each band and the same band of the other spin at its k-point. A mean splitting is over a mesh of 251 k-points that is skewed to keep off the planes where symmetry allows no splitting. The largest splitting found in the top 1 eV of the filled states is 0.035 eV, between −1.03 and −0.99 eV from the valence top, at a point near k = (0, 0.25, 0.67). Bands are paired in order of energy, which understates a splitting where they cross. Here k is in the reciprocal axes of the conventional cell.", "The remaining notes are on the crystal's structure and ground state.", "Without a U, the gap in r²SCAN of a compound with moments on an open d shell can be several times too narrow."]}, "run_times": {"this_property": ["r²SCAN single point with band energies (18 atoms, 5×5×5 k-mesh, bands at 125 k-points, spin-polarised): 67 s on 16 vCPUs (Intel Xeon).", "r²SCAN single point, 5 runs (spin-polarised): from 10 s (18 atoms, 4×4×4 k-mesh) to 26 s (36 atoms, 32 k-points) on 16 vCPUs (Intel Xeon), summing to 1.7 min.", "Together these used 45 vCPU-minutes."]}}